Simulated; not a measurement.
{"formula": "CuSbS2", "space_group": "Pnma", "property": "phonon spectrum", "method": {"name": "harmonic phonons by finite displacements in r²SCAN+rVV10", "program": "Our DFT code for the forces and phonopy 4.13 for the interpolation, with our own scripts for the force constants and sums", "known_error": "In our tests of r²SCAN, 11 of 136 crystals with a measured structure had an imaginary mode, and in 7 crystals whose lowest mode was at 20i to 73i cm⁻¹, VASP's lay within 9 cm⁻¹ of it."}, "notes": ["The force constants are from frozen waves at 8 distinct wavevectors, on a superlattice that is at least 7 Å across.", "The LO–TO splitting is from Born charges and ε∞ found by perturbation theory in our DFT code with r²SCAN.", "The zone's boundary is listed only where a wave doubles the cell.", "The dispersion's lines are in the reciprocal axes of the conventional cell, and run from Γ up to the wave that doubles the primitive cell. A point with * is interpolated, which is least sure for the lowest branches, and can make a real mode imaginary. At ζ = 0 the longitudinal modes have their shift for that direction. On a superlattice under 10 Å across, a low mode with * can be off by half or more, as one was in our test of HfVGe. A mode with * that lies below the lowest calculated one may be the interpolation's own error.", "A negative frequency is an imaginary one.", "Wavevectors q are in the reciprocal axes of the conventional cell.", "The values leave out spin–orbit coupling.", "The remaining notes are on the crystal's structure and ground state.", "A crystal with this formula and space group has been made, but this one began from another, predicted structure, and needn't have the same arrangement of atoms.", "r²SCAN+rVV10 puts Cu's and Ag's filled d levels too high, so such a compound's gap is typically 0.6 to 1.1 eV too narrow, and can close."], "caution": "Some of these results are doubtful; see the notes after them.", "structure": {"cell": {"a": 14.874, "b": 3.859, "c": 6.198}, "sites": [["Cu", "4c", 0.0408, 0.25, 0.0852], ["Sb", "4c", 0.37, 0.25, 0.9823], ["S", "4c", 0.0196, 0.25, 0.7254], ["S", "4c", 0.1822, 0.25, 0.2279]], "relaxed_in": "r²SCAN+rVV10", "starting_structure": "a calculated one from the Alexandria database"}, "values": {"has_imaginary_modes": true, "most_imaginary_frequency_cm-1": -15, "most_imaginary_at": "Γ", "highest_frequency_cm-1": 341, "optical_frequencies_at_gamma_cm-1": [-15, 14, 38, 39, 44, 51, 55, 64, 64, 74, 75, 76, 78, 85, 90, 114, 116, 121, 131, 132, 134, 135, 135, 184, 192, 201, 204, 207, 217, 218, 227, 232, 232, 247, 253, 255, 256, 274, 280, 284, 289, 294, 300, 337, 341], "frequencies_at_zone_boundary_cm-1": {"q = (1/2, 0, 0)": [-10, -10, 17, 17, 30, 30, 39, 39, 55, 55, 60, 60, 74, 74, 78, 78, 89, 89, 117, 117, 127, 127, 133, 133, 135, 135, 187, 187, 206, 206, 218, 218, 228, 228, 234, 234, 254, 254, 259, 259, 282, 282, 286, 286, 297, 297, 339, 339], "q = (0, 0, 1/2)": [10, 10, 36, 36, 40, 40, 50, 50, 62, 62, 72, 72, 81, 81, 88, 88, 105, 105, 116, 116, 126, 126, 134, 134, 146, 146, 166, 166, 189, 189, 196, 196, 225, 225, 233, 233, 253, 253, 268, 268, 286, 286, 287, 287, 306, 306, 323, 323], "q = (1/2, 0, 1/2)": [14, 14, 38, 38, 39, 39, 48, 48, 62, 62, 70, 70, 81, 81, 95, 95, 98, 98, 117, 117, 130, 130, 131, 131, 146, 146, 165, 165, 193, 193, 196, 196, 225, 225, 232, 232, 253, 253, 267, 267, 281, 281, 290, 290, 307, 307, 323, 323], "q = (0, 1/2, 0)": [53, 53, 55, 55, 60, 60, 60, 60, 74, 74, 77, 77, 93, 93, 94, 94, 115, 115, 120, 120, 143, 143, 144, 144, 176, 176, 182, 182, 194, 194, 195, 195, 228, 228, 237, 237, 263, 263, 264, 264, 274, 274, 275, 275, 312, 312, 316, 316], "q = (1/2, 1/2, 0)": [55, 55, 55, 55, 60, 60, 60, 60, 75, 75, 75, 75, 93, 93, 93, 93, 118, 118, 118, 118, 144, 144, 144, 144, 180, 180, 180, 180, 194, 194, 194, 194, 232, 232, 232, 232, 263, 263, 263, 263, 274, 274, 274, 274, 314, 314, 314, 314], "q = (0, 1/2, 1/2)": [55, 55, 58, 58, 60, 60, 60, 60, 74, 74, 80, 80, 83, 83, 91, 91, 109, 109, 111, 111, 151, 151, 151, 151, 160, 160, 171, 171, 209, 209, 210, 210, 230, 230, 230, 230, 254, 254, 256, 256, 274, 274, 279, 279, 312, 312, 313, 313], "q = (1/2, 1/2, 1/2)": [57, 57, 57, 57, 61, 61, 61, 61, 80, 80, 80, 80, 83, 83, 83, 83, 110, 110, 110, 110, 154, 154, 154, 154, 164, 164, 164, 164, 209, 209, 209, 209, 229, 229, 229, 229, 256, 256, 256, 256, 276, 276, 276, 276, 313, 313, 313, 313]}, "dispersion_cm-1": {"(ζ, 0, 0)": {"ζ = 0": [-15, 0, 0, 0, 26, 38, 39, 44, 51, 55, 64, 64, 74, 75, 78, 81, 85, 90, 114, 116, 121, 132, 132, 134, 135, 135, 184, 192, 204, 207, 217, 218, 227, 232, 232, 237, 253, 255, 256, 261, 280, 284, 285, 289, 294, 300, 337, 341], "ζ = 1/4*": [-14, -5, 9, 15, 24, 39, 39, 45, 47, 57, 61, 63, 74, 75, 78, 80, 87, 90, 115, 117, 122, 131, 133, 134, 135, 135, 185, 190, 204, 207, 217, 218, 227, 230, 233, 236, 254, 255, 257, 261, 281, 283, 285, 288, 295, 299, 337, 340], "ζ = 1/2": [-10, -10, 17, 17, 30, 30, 39, 39, 55, 55, 60, 60, 74, 74, 78, 78, 89, 89, 117, 117, 127, 127, 133, 133, 135, 135, 187, 187, 206, 206, 218, 218, 228, 228, 234, 234, 254, 254, 259, 259, 282, 282, 286, 286, 297, 297, 339, 339]}, "(0, ζ, 0)": {"ζ = 0": [-15, 0, 0, 0, 14, 38, 39, 44, 51, 55, 64, 74, 74, 76, 78, 85, 90, 114, 116, 121, 131, 132, 134, 135, 135, 183, 184, 192, 201, 204, 217, 218, 227, 232, 232, 247, 253, 255, 256, 256, 274, 280, 284, 289, 294, 300, 337, 341], "ζ = 1/8*": [-19, 21, 24, 40, 46, 54, 57, 57, 60, 68, 76, 76, 77, 79, 82, 85, 95, 115, 116, 122, 129, 132, 138, 139, 142, 185, 186, 193, 200, 203, 217, 223, 230, 236, 236, 242, 244, 244, 254, 259, 278, 278, 282, 288, 289, 295, 335, 339], "ζ = 1/4*": [26, 39, 42, 48, 50, 60, 64, 66, 70, 72, 79, 84, 85, 90, 95, 95, 110, 111, 112, 118, 135, 136, 144, 146, 181, 188, 191, 191, 193, 202, 214, 218, 218, 230, 233, 237, 240, 246, 259, 260, 274, 277, 282, 285, 289, 295, 330, 334], "ζ = 1/2": [53, 53, 55, 55, 60, 60, 60, 60, 74, 74, 77, 77, 93, 93, 94, 94, 115, 115, 120, 120, 143, 143, 144, 144, 176, 176, 182, 182, 194, 194, 195, 195, 228, 228, 237, 237, 263, 263, 264, 264, 274, 274, 275, 275, 312, 312, 316, 316]}, "(0, 0, ζ)": {"ζ = 0": [-15, 0, 0, 0, 14, 38, 39, 44, 54, 55, 64, 64, 74, 75, 76, 80, 85, 90, 114, 116, 121, 131, 132, 134, 135, 135, 184, 192, 201, 204, 207, 217, 218, 227, 232, 232, 247, 253, 256, 274, 280, 281, 286, 294, 294, 300, 337, 341], "ζ = 1/4*": [15, 19, 21, 25, 39, 41, 43, 49, 55, 68, 69, 69, 79, 82, 85, 91, 91, 96, 104, 110, 123, 127, 132, 136, 138, 139, 177, 182, 195, 196, 198, 206, 217, 224, 226, 249, 250, 253, 262, 266, 282, 286, 287, 289, 297, 304, 331, 334], "ζ = 1/2": [10, 10, 36, 36, 40, 40, 50, 50, 62, 62, 72, 72, 81, 81, 88, 88, 105, 105, 116, 116, 126, 126, 134, 134, 146, 146, 166, 166, 189, 189, 196, 196, 225, 225, 233, 233, 253, 253, 268, 268, 286, 286, 287, 287, 306, 306, 323, 323]}}, "density_of_states": {"bin_width_cm-1": 20, "percent_of_modes": [1, 3, 10, 10, 10, 6, 6, 5, 3, 7, 6, 7, 6, 7, 5, 4, 3, 0], "percent_imaginary": 0.2}, "mean_frequency_cm-1": null, "zero_point_energy_meV_per_atom": null, "vibrational_entropy_J_per_K_mol_atoms": null, "isochoric_heat_capacity_J_per_K_mol_atoms": null}, "measured": ["Measured on CuSbS2 (chalcostibite, Pnma): highest zone-centre phonon 335 cm⁻¹ (film, Raman).", "Measured on CuSbS2 (orthorhombic chalcostibite, Pnma): highest zone-centre phonon 332 cm⁻¹ (film, Raman spectroscopy)."], "ground_state": {"method": "r²SCAN+rVV10", "program": "our DFT code", "energy_above_hull_meV_per_atom": 99, "magnetic_order": "none"}, "notes_on_the_results": {"notes": ["There are imaginary modes at 2 of the 8 wavevectors that were calculated. The lowest calculated mode is 15i cm⁻¹ at Γ. It has 39% of its kinetic energy on Sb, 39% on S and 22% on Cu, and moves the atoms mostly along b. S moves furthest. So the crystal would probably distort at 0 K, unless zero-point motion prevents it. Heat can make such a structure stable, which harmonic phonons can't show.", "The optical frequencies at Γ are without the shift of the longitudinal modes, which takes none above the highest.", "The sums over the modes don't count as values, since they need every mode to be real. With every imaginary mode, which is 0.2% of all, taken as a real one of the same size, the sums over the zone give a mean frequency of 164 cm⁻¹, a zero-point energy of 30.4 meV per atom, and at 298 K an entropy of 36.5 and a heat capacity of 23.4 J/(K·mol of atoms).", "The remaining notes are on the crystal's structure and ground state.", "Another structure of this formula, a measured one (COD 9009503) in space group Pnma too but with its atoms arranged differently, lies 97 meV per atom below the crystal."]}, "run_times": {"this_property": ["Our DFT code, r²SCAN+rVV10 single point (16 atoms, 96 k-points): 19 s on 4 vCPUs (AMD EPYC).", "Our DFT code, r²SCAN+rVV10 single point, 64 runs: from 12 s (16 atoms, 96 k-points) to 88 s (32 atoms, 48 k-points) on 16 vCPUs, summing to 34 min.", "Our DFT code, r²SCAN DFPT permittivity and Born charges with their ground state (16 atoms, 80 k-points, further k-points of its own for the field's response): 69 s on 16 vCPUs (AMD EPYC).", "phonopy, phonon spectrum and thermal properties from given force constants (16 atoms): 3 s on 4 vCPUs (AMD EPYC).", "phonopy, phonon density of states from given force constants (16 atoms): 2 s on 4 vCPUs (AMD EPYC).", "phonopy, phonon dispersion from given force constants (16 atoms): 2 s on 4 vCPUs (AMD EPYC).", "Together these used 9.4 vCPU-hours."]}}